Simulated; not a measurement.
{"formula": "MgGeSe3", "space_group": "P2_1/m", "property": "one free layer's structure and bands, and the energy to peel it off the crystal", "method": {"name": "r²SCAN+rVV10, with HSE06 for the gap that is marked so", "program": "dft", "known_error": "In our tests its exfoliation energies lay within the wide scatter of measurements for three crystals and 35% under the one measurement for a fourth, the gaps of 11 monolayers were on average a fifth narrower than tunnelling spectra give on a substrate (which itself narrows them), and the ionisation energies of three dichalcogenides were within 0.15 eV of the usual values on a substrate, so that with the narrow gaps their affinities came out 0.4 to 0.6 eV too large, while wide-gap BN's ionisation energy was 1.5 eV too small. Those tests were all without HSE06."}, "notes": ["The layer's values leave out spin–orbit coupling.", "The shortest contact between the crystal's layers is Se–Se.", "The layer was relaxed with about 14 Å of vacuum between its images, keeping its symmetry, and wasn't tested for distortions or unstable vibrations. Its cell is converged to about 0.3% by its stress, with any steps made between relaxations in fixed cells.", "The space group and the ground state are the bulk crystal's, as are the sizes of the errors in the later notes, though their warnings about the method hold for the layer too."], "caution": "Some of these results are doubtful; see the notes after them.", "structure": {"free_layer": {"layer_group_in_its_standard_setting": "p2_1/m11", "cell": {"a": 3.771, "b": 6.364, "gamma": 90.0}, "columns": ["element", "x", "y", "height_Å"], "atoms": [["Mg", 0.25, 0.9455, -1.848], ["Mg", 0.75, 0.0545, 1.848], ["Ge", 0.75, 0.386, -2.859], ["Ge", 0.25, 0.614, 2.859], ["Se", 0.25, 0.2306, -4.051], ["Se", 0.75, 0.7431, -3.146], ["Se", 0.75, 0.2054, -0.81], ["Se", 0.25, 0.7946, 0.81], ["Se", 0.25, 0.2569, 3.146], ["Se", 0.75, 0.7694, 4.051]], "relaxed_in": "r²SCAN+rVV10"}, "bulk_crystal": {"cell": {"a": 6.377, "b": 3.78, "c": 10.915, "beta": 99.06}, "sites": [["Mg", "2e", 0.0984, 0.25, 0.1711], ["Ge", "2e", 0.3198, 0.25, 0.7376], ["Se", "2e", 0.1869, 0.25, 0.9267], ["Se", "2e", 0.6673, 0.25, 0.7076], ["Se", "2e", 0.8654, 0.25, 0.3724]], "relaxed_in": "r²SCAN+rVV10", "starting_structure": "a calculated one from the Alexandria database"}}, "values": {"exfoliation_energy_meV_per_Å2": 13.2, "exfoliation_energy_meV_per_atom": 32, "exfoliation_energy_from_a_better_stacking_meV_per_Å2": 15.9, "layer_band_gap_eV": 1.16, "layer_gap_is_direct": true, "layer_valence_top_at": "Γ", "layer_conduction_bottom_at": "Γ", "layer_band_gap_hse06_eV": 1.67, "layer_ionisation_energy_eV": 5.84, "layer_electron_affinity_eV": 4.69, "layer_magnetic_order": "none", "layer_thickness_between_outermost_nuclei_Å": 8.1, "layer_strain_when_freed_percent": -0.2, "layer_spacing_in_the_crystal_Å": 10.78, "shortest_contact_between_layers_Å": 3.57}, "ground_state": {"method": "r²SCAN+rVV10", "program": "dft", "energy_above_hull_meV_per_atom": 92, "magnetic_order": "none"}, "notes_on_the_results": {"notes": ["By an estimate from runs of rigid layers, the crystal would gain 2.7 meV/Å² by sliding its layers to another stacking.", "Where the edges lie is less sure than the gap, since other valleys may come close.", "In HSE06, by the DFT code, at the same positions and without spin–orbit coupling, the layer's gap is 1.67 eV, direct or nearly so. The crystal's gap in HSE06 is 1.38 eV.", "The remaining notes are on the crystal's structure and ground state.", "At its size, the gap in r²SCAN+rVV10 is typically 20 to 40% too narrow, by our tests, and can be under half the real one."]}, "run_times": {"this_property": ["r²SCAN+rVV10 single point, 8 runs (10 atoms, 160 k-points): 7 to 15 s each on 16 vCPUs (AMD EPYC), summing to 77 s.", "r²SCAN+rVV10 single point, 2 runs (10 atoms, cell with vacuum): 18 s (24 k-points) and 21 s (40 k-points) on 4 vCPUs (AMD EPYC).", "r²SCAN+rVV10 relaxation in a fixed cell, 4 runs (10 atoms, 40 k-points, cell with vacuum, 5 steps): 10 to 13 s each on 16 vCPUs (AMD EPYC), summing to 46 s.", "r²SCAN+rVV10 single point with band energies (10 atoms, 24 k-points, bands at 53 k-points, cell with vacuum): 15 s on 16 vCPUs (AMD EPYC).", "r²SCAN+rVV10 single point with band energies (10 atoms, 24 k-points, bands at 10 k-points, cell with vacuum): 21 s on 4 vCPUs (AMD EPYC).", "HSE06 single point with band energies (10 atoms, 30 k-points, bands at 3 k-points): 29 s on 32 vCPUs (AMD EPYC).", "HSE06 single point with band energies (10 atoms, 70 k-points, bands at 5 k-points): 33 s on 16 vCPUs (AMD EPYC).", "Together these used 65 vCPU-minutes."]}}